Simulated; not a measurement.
{"formula": "Ca5TeSe4", "space_group": "I4/m", "property": "surface energy and band edges", "of": {"face": "(3 1 0)", "termination": "Ca, with Ca3TeSe4 at 0.11 Å beneath it as cut"}, "method": {"name": "r²SCAN+rVV10 on a slab, with HSE06 for the band edges that are marked so", "program": "dft", "known_error": "In our tests on ten faces, ionisation energies were on average 0.4 eV off in HSE06 and 0.8 in r²SCAN, and up to 1.1 and 1.7 too low (MgO), and seven faces' affinities 0.3 and 0.4 eV off on average, and up to 0.9 and 1.2; the surface energy is untested."}, "notes": ["The cut breaks 8.9 Ca–Se (2.91 to 3.01 Å) and 2.2 Ca–Te (3.10 Å) bonds per nm², for the two new faces together.", "The slab is bare and stoichiometric. A learned potential (PET-OMat) chose its cut and starting positions, from which r²SCAN+rVV10 relaxed it, with its middle held. A reconstruction may have been missed.", "The remaining notes are on the crystal's structure and ground state.", "The gap in r²SCAN+rVV10 is typically 20 to 30% too narrow, by our tests.", "With spin–orbit coupling a gap in r²SCAN+rVV10 is usually too narrow, so it needn't be nearer the real one than the gap without."], "values": {"surface_energy_J_per_m2": 0.53, "ionisation_energy_eV": 4.91, "electron_affinity_eV": 2.62, "ionisation_energy_hse06_eV": 5.14, "electron_affinity_hse06_eV": 2.36, "gap_at_face_eV": 2.29, "tensile_surface_stress_averaged_over_directions_N_per_m": 1.0, "outer_atoms_move_out_from_slab_middle_A": {"Ca": -0.09}}, "structure": {"cell": {"a": 9.48, "c": 6.014}, "sites": [["Ca", "2a", 0, 0, 0], ["Ca", "8h", 0.1897, 0.3952, 0], ["Te", "2b", 0, 0, 0.5], ["Se", "8h", 0.1026, 0.6991, 0]], "relaxed_in": "r²SCAN+rVV10", "starting_structure": "a calculated one from the Alexandria database", "slab": {"atoms": 60, "thickness_A": 18.0, "surface_cell": {"a": 6.01, "b": 15.29, "gamma": 78.7}}}, "ground_state": {"method": "r²SCAN+rVV10", "program": "dft", "energy_above_hull_meV_per_atom": 20, "magnetic_order": "none"}, "notes_on_the_results": {"notes": ["The values leave out spin–orbit coupling, which takes the crystal's gap from 2.29 to 2.12 eV, and can move both band edges."]}, "run_times": {"this_property": ["The learned potential PET-OMat, first guess at the structure, which DFT may not use (10 atoms): 11 s on 4 vCPUs (Intel Xeon).", "The learned potential PET-OMat, screening and relaxations of candidate slabs, 3 runs (at most 128 atoms): from 41 s (1 face) to 2.8 min (14 faces) on 16 vCPUs (Intel Xeon), summing to 4.1 min.", "r²SCAN+rVV10 relaxation in a fixed cell, 8 runs (cell with vacuum): from 16 s (40 atoms, 4 k-points, 4 steps) to 61 s (60 atoms, 6 k-points, 4 steps) on 16 vCPUs (Intel Xeon), summing to 4.4 min.", "r²SCAN+rVV10 single point, 10 runs: from 13 s (20 atoms, 32 k-points) to 49 s (60 atoms, 8 k-points, cell with vacuum) on 16 vCPUs (Intel Xeon), summing to 4.6 min.", "r²SCAN+rVV10 single point, 7 runs: from 11 s (10 atoms, 4×4×4 k-mesh) to 51 s (40 atoms, 4 k-points, cell with vacuum) on 4 vCPUs (Intel Xeon), summing to 3.7 min.", "r²SCAN+rVV10 single point with band energies, 4 runs (cell with vacuum): from 56 s (60 atoms, 9 k-points, bands at 8 k-points) to 2.1 min (60 atoms, 8 k-points, bands at 15 k-points) on 16 vCPUs (Intel Xeon), summing to 6.4 min.", "r²SCAN+rVV10 single point with band energies (10 atoms, 45 k-points, bands at 1 k-point): 8 s on 4 vCPUs (Intel Xeon).", "HSE06 single point with band energies (10 atoms, 45 k-points, bands at 3 k-points): 29 s on 16 vCPUs (AMD EPYC).", "HSE06 single point, 4 runs (cell with vacuum): from 40 s (40 atoms, 2 k-points) to 2.1 min (40 atoms, 4 k-points) on 16 vCPUs (Intel Xeon), summing to 4.4 min.", "Together these used 6.8 vCPU-hours.", "These runs were for 4 cuts of its faces together."]}}